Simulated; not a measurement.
{"subject": "Diffusion of one W adatom on Mo(110) with Ta in a quarter of its top layer", "series": ["Adatoms on Mo(110) with Ta in a quarter of its top layer, in which the adatom changes", "W adatoms on Mo(110), with a solute in a quarter of its top layer, in which the solute changes"], "substrate": "The cell has Mo₆₀Ta₄ and one adatom, in 10.89 × 10.89 Å at 109°, and is 22.2 Å high. It was cut from the bcc crystal (a = 3.143 Å in r²SCAN+rVV10), with close-packed rows along x, and its lowest 32 atoms are held. The added element's arrangement is a chosen model, p(2×2), and wasn't compared with others, such as mixed, clustered or misfitted ones. The clean slab was relaxed in each semilocal method, also from one random shake, which found nothing lower by over 0.02 eV. No other reconstruction was tried, whatever the real face does.", "method": {"r²SCAN+rVV10": "Plane-wave PAW in the DFT code, with a cutoff of 450 eV (the middle of a smooth one), 3 × 3 k-points centred on Γ, Gaussian smearing of 0.15 eV extrapolated to zero, and a dipole correction. Sites and saddles were run without spin, unless a test of each found a lower magnetic state. Each site and saddle is converged to 0.03 eV/Å on DFT's own forces, and each saddle's DFT curvature along its path is negative or nearly zero, unless a doubt says otherwise. Forces had an SCF tolerance of 1e-6 eV an atom, which is looser than the default. Each energy had the default, and the program's search for lower electronic states.", "PBEsol": "Converged in the same way at its own lattice constant (-0.4%), with a cutoff of 420 eV. Its points began at r²SCAN+rVV10's, and it had no search of its own for other sites or paths.", "RPBE": "Converged in the same way at its own lattice constant (+1.0%), with a cutoff of 420 eV. Its points began at r²SCAN+rVV10's, and it had no search of its own for other sites or paths.", "search": "The learned potential PET-MAD-S v1.6.0 and then PET-OMat-S v1.0.0, corrected to this case's 19 r²SCAN+rVV10 points, proposed the structures. From 14 unlike places it found 2 sites and traced 4 paths between sites, and 3 exchanges with one surface atom, of which DFT followed the lowest if it came within about 0.6 eV of the hops. Every energy here is DFT's, but which sites a saddle joins, and the stability of each point in other directions, rest on that corrected potential. An exchange that DFT didn't follow can still end far below the adatom's lowest site.", "left_out": "The energies have no zero-point or thermal part, and no spin–orbit coupling. The cell is neutral, and the surface has no defects but those named."}, "known_errors": ["No measurement on a strained, capped, alloyed or partly covered metal was compared. Against 87 measured barriers on flat faces, mostly of metals, r²SCAN+rVV10's median error is 26% (0.08 eV), more often too high than too low, which misses our mark of 20%. Between cases that share an adatom or a substrate and differ by over 0.1 eV, it has the right order in 169 of 186 pairs, with a mean error of 47% of the mean difference. The measurements have errors too, and those of different laboratories sometimes differ severalfold. On the 67 that all three have, the median errors are 25% in r²SCAN+rVV10, 26% in PBEsol and 19% in RPBE.", "Against 26 measured adsorption energies of metal atoms, nearly all on metals, r²SCAN+rVV10's median error is 26% (0.53 eV; always guessing the measured median gives 15%), and it binds too strongly in 21. That misses our mark of 10%.", "A harder search from other starts, begun on another potential, was made for 24 random cases of this sort. It changed none of 31 barriers by over 0.03 eV, and 2 more had a value in only one of the searches. Rearranged structures are only met by chance, and it met one over 0.1 eV below the usual search's lowest in 1 of those cases. In one its lowest site was 1.6 eV (20%) higher.", "In 15 random cases on flat metals, two more layers with a finer k-mesh and more vacuum changed barriers by a mean of 0.01 eV (2% of their mean size) and at most 0.03 eV, and adsorption energies by a mean of 0.04 eV (1% or less of their mean size) and at most 0.14 eV. In 1 case the larger cell gave no barrier. In one more the two cells' lowest sites were unlike structures, 2.8 eV apart.", "In 11 random cases on flat metals, a wider cell changed barriers by a mean of 0.01 eV (3% of their mean size) and at most 0.07 eV, and adsorption energies by a mean of 0.04 eV (1% of their mean size) and at most 0.11 eV. In one more the two cells' lowest sites were unlike structures, 1.1 eV apart."], "meanings": "An adsorption energy is from the clean slab and the free atom, and is negative where the atom binds. A barrier for hopping is the highest saddle on the lowest route that was found from the adatom's lowest site to a copy of it, less that site's energy. A structure counts as rearranged, and not as a site, if an atom of the slab has left its place, or if the adatom lies over 2 Å below where it would touch the slab from above (by covalent radii).", "energies_eV": {"barrier for hopping, in the easiest direction": {"r²SCAN+rVV10": 1.319, "PBEsol": 1.33, "RPBE": 1.265}, "adsorption energy": {"r²SCAN+rVV10": -6.535, "PBEsol": -7.349, "RPBE": -6.12}}, "agreement_between_methods": ["The barrier for hopping spans 0.065 eV among these 3 methods, or 5% of their mean size.", "The adsorption energy spans 1.229 eV among these 3 methods, or 18% of their mean size.", "They agree on the sign of each energy that more than one of them gives."], "rates_per_second": {"about": "At 25, 100, 250 and 400 °C, for crossing one copy of that saddle from the site that its barrier counts from, by transition-state theory with no tunnelling or recrossing. Every method takes r²SCAN+rVV10's prefactors, which treat the adatom alone, on a held slab, as a quantum harmonic oscillator. The prefactors haven't been checked against measurements, and an error of 0.1 eV in a barrier changes a rate 49-fold at 25 °C and 5.6-fold at 400 °C.", "hopping, in the easiest direction": {"prefactor": "1.9e12, 1.9e12, 1.9e12, 1.9e12 (from vibrations of 1.8, 3.2 and 5.5 THz at the site, and 3.1 and 5.5 THz across the saddle)", "r²SCAN+rVV10": "9.4e-11, 2.9e-6, 3.7e-1, 2.5e2", "PBEsol": "6.1e-11, 2.0e-6, 2.9e-1, 2.0e2", "RPBE": "7.7e-10, 1.5e-5, 1.2e0, 6.3e2", "fastest_over_slowest": "13, 7.5, 4.2, 3.1"}}, "routes_in_r²SCAN+rVV10": {"barrier for hopping, in the easiest direction": "Routes of this height span the whole plane. On the corrected potential one of them has 2 moves, of 2.4 and 3.1 Å, and advances by (-5.4, 0.0) Å."}, "sites_and_saddles_in_r²SCAN+rVV10": {"lowest site": {"place": "0.3 Å from a long bridge (the lattice's own site)", "nearest_neighbours_A": "2 Mo at 2.42, 1 Mo at 2.62, 1 Ta at 2.94", "height_over_the_clean_slab's_outermost_atom_A": 1.74, "most_displaced_atom_of_the_slab": "Ta, by 0.11 Å", "adatom's_Bader_charge_e": -0.27, "adatom's_Hirshfeld_moment_muB": 0.0, "change_in_the_work_function_eV": -0.42, "atoms_around_the_adatom_A": "W 0.00 0.00 0.00; Mo -0.71 -1.45 -1.81; Mo 1.13 1.15 -1.81; Mo -1.61 1.14 -1.71; Ta 1.99 -1.41 -1.64; Mo 0.22 -0.15 -3.99; Ta -3.44 -1.41 -1.72; Ta 0.18 3.71 -1.72"}, "saddle of the hop": {"energy_over_the_lowest_site_eV": 1.319, "place": "0.2 Å from a short bridge", "nearest_neighbours_A": "1 Mo at 2.31, 1 Ta at 2.49", "height_over_the_clean_slab's_outermost_atom_A": 1.82, "most_displaced_atom_of_the_slab": "Mo, by 0.13 Å", "adatom's_Bader_charge_e": -0.29, "adatom's_Hirshfeld_moment_muB": 0.0, "change_in_the_work_function_eV": -0.36, "adatom's_rough_share_of_the_motion_along_the_path": 0.92, "atoms_around_the_adatom_A": "W 0.00 0.00 0.00; Mo 1.24 -0.02 -1.94; Ta -1.65 -0.06 -1.87; Mo 0.25 2.46 -1.79; Mo -0.61 -2.52 -1.80; Mo 2.12 -2.59 -1.85; Mo -2.48 2.54 -1.86"}, "other site 1": {"energy_over_the_lowest_site_eV": 0.444, "place": "0.2 Å from a long bridge (the lattice's own site)", "nearest_neighbours_A": "1 Mo at 2.38, 1 Ta at 2.53, 1 Mo at 2.68, 1 Mo at 2.84", "height_over_the_clean_slab's_outermost_atom_A": 1.77, "most_displaced_atom_of_the_slab": "Mo, by 0.15 Å", "adatom's_Bader_charge_e": -0.31, "adatom's_Hirshfeld_moment_muB": 0.0, "change_in_the_work_function_eV": -0.4, "atoms_around_the_adatom_A": "W 0.00 0.00 0.00; Mo -0.94 -1.14 -1.86; Ta 0.95 1.52 -1.79; Mo 1.77 -1.06 -1.71; Mo -1.75 1.43 -1.72; Mo 0.01 0.18 -4.03; Mo 0.04 -3.69 -1.83"}}, "clean_surface": {"work_function_eV": {"r²SCAN+rVV10": 4.79, "PBEsol": 4.74, "RPBE": 4.47}, "top_layer's_d_band_centre_from_the_Fermi_level_eV": {"r²SCAN+rVV10": {"Mo": -0.1, "Ta": 0.83}}}, "free_atom": {"moment_muB": {"r²SCAN+rVV10": 6.0, "PBEsol": 6.0, "RPBE": 6.0}, "note": "Each is that method's lowest state, while the real atom has 4 unpaired electrons (by ASE's table)."}, "run_times": ["r²SCAN+rVV10 relaxation of a bulk metal in the DFT code (1 atoms): 9 s on 8 vCPUs (AMD EPYC).", "r²SCAN+rVV10 relaxation of a clean slab (64 atoms): 517 s on 16 vCPUs (AMD EPYC).", "search for sites and paths on the learned potential PET-MAD-S v1.6.0 (65 atoms): 147 s on 8 vCPUs (Intel Xeon).", "r²SCAN+rVV10 single points that steer the search in the DFT code, 5 runs (65 atoms): 226 to 628 s each on 16 vCPUs (AMD EPYC, Intel Xeon).", "search for sites and paths on the learned potential PET-OMat-S v1.0.0, corrected to the DFT points so far, 3 runs (65 atoms): 82 to 356 s each on 8 vCPUs (AMD EPYC).", "r²SCAN+rVV10 points that settle a minimum, and its search for lower states, in the DFT code, 2 runs (65 atoms): 611 to 801 s each on 16 vCPUs (Intel Xeon).", "r²SCAN+rVV10 points that settle a saddle, and its search for lower states, in the DFT code (65 atoms): 1,045 s on 16 vCPUs (AMD EPYC).", "r²SCAN+rVV10 single point of a clean slab, with the search for lower states, in the DFT code (64 atoms): 786 s on 16 vCPUs (AMD EPYC).", "r²SCAN+rVV10 states of a free atom in the DFT code (1 atoms): 31 s on 8 vCPUs (AMD EPYC).", "r²SCAN+rVV10 single points for the adatom's vibrations in the DFT code, 2 runs (65 atoms): 227 to 262 s each on 16 vCPUs (AMD EPYC, Intel Xeon).", "PBEsol relaxation of a bulk metal in the DFT code (1 atoms): 7 s on 8 vCPUs (AMD EPYC).", "PBEsol relaxation of a clean slab, 2 runs (64 atoms): 25 to 309 s each on 16 vCPUs (AMD EPYC).", "PBEsol single point of a clean slab, with the search for lower states, in the DFT code (64 atoms): 247 s on 16 vCPUs (AMD EPYC).", "PBEsol states of a free atom in the DFT code (1 atoms): 13 s on 8 vCPUs (AMD EPYC).", "PBEsol points that settle a minimum, and its search for lower states, in the DFT code (65 atoms): 483 s on 16 vCPUs (Intel Xeon).", "PBEsol points that settle a saddle, and its search for lower states, in the DFT code (65 atoms): 311 s on 16 vCPUs (Intel Xeon).", "RPBE relaxation of a bulk metal in the DFT code (1 atoms): 7 s on 8 vCPUs (AMD EPYC).", "RPBE relaxation of a clean slab, 2 runs (64 atoms): 34 to 321 s each on 16 vCPUs (AMD EPYC).", "RPBE single point of a clean slab, with the search for lower states, in the DFT code (64 atoms): 302 s on 16 vCPUs (AMD EPYC).", "RPBE states of a free atom in the DFT code (1 atoms): 13 s on 8 vCPUs (AMD EPYC).", "RPBE points that settle a minimum, and its search for lower states, in the DFT code (65 atoms): 226 s on 16 vCPUs (AMD EPYC).", "RPBE points that settle a saddle, and its search for lower states, in the DFT code (65 atoms): 1,112 s on 16 vCPUs (Intel Xeon)."]}